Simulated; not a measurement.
{"formula": "VNiP", "space_group": "Pnma", "property": "vacancy", "of": {"defect": "V vacancy", "charge": 0}, "method": {"name": "r²SCAN supercell, relaxed in a fixed cell", "program": "dft", "known_error": "In 25 pure metals the vacancy's energy was 0.3 eV from the measured one on average and up to 1.1 eV off; no alloy or metallic compound was checked, and of magnetic compounds only two oxides, whose O vacancies were 0.3 and 0.9 eV too high."}, "notes": ["It is in an antiferromagnetic supercell of 96 atoms that repeats every 9.6 Å.", "In the compound the chemical potential of V is at most its element's, and wherever it is lower, the vacancy costs less by as much."], "caution": "The crystal's structure or ground state is in some doubt; see the notes after the results.", "structure": {"cell": {"a": 5.85, "b": 3.515, "c": 6.807}, "sites": [["V", "4c", 0.0273, 0.25, 0.1686], ["Ni", "4c", 0.1437, 0.25, 0.5649], ["P", "4c", 0.2654, 0.25, 0.8748]], "relaxed_in": "r²SCAN", "starting_structure": "a calculated one from the Materials Project"}, "values": {"formation_energy_with_its_atom_put_in_its_element_eV": 1.41, "the_same_with_no_atom_moved_eV": 1.49, "element_as": "bcc V (space group Im-3m)", "change_of_net_moment_muB": 2.2}, "ground_state": {"method": "r²SCAN", "program": "dft", "energy_above_hull_meV_per_atom": 0, "magnetic_order": "antiferromagnetic"}, "notes_on_the_results": {"notes": ["Relaxing moves the nearest atoms: 5 P by 0.04 Å inwards on average; 6 Ni by 0.01 Å inwards on average; 2 V by under 0.01 Å on average.", "A learned potential (PET-OMat) gave DFT its first guess, and found no other low minimum by pushing the atoms around this vacancy.", "The remaining notes are on the crystal's structure and ground state.", "Only some starts reach its moments, and DFT often gives such a metal moments that the real one lacks, so this one's may not be real."]}, "run_times": {"this_property": ["The learned potential PET-OMat, relaxations of a supercell with a vacancy (95 atoms, 1 defect position): 38 s on 16 vCPUs (Intel Xeon).", "r²SCAN relaxation in a fixed cell, 2 runs (16 k-points, spin-polarised, 4 steps): 1.9 min (96 atoms) and 3.8 min (95 atoms) on 16 vCPUs.", "r²SCAN single point (24 atoms, 576 k-points, spin-polarised): 30 s on 16 vCPUs (AMD EPYC 9R45).", "r²SCAN single point (24 atoms, 64 k-points, spin-polarised): 23 s on 4 vCPUs (AMD EPYC 9R45).", "r²SCAN single point (95 atoms, 16 k-points, spin-polarised): 3.3 min on 16 vCPUs (Intel Xeon).", "r²SCAN single point (95 atoms, 144 k-points, spin-polarised): 8.3 min on 32 vCPUs (Intel Xeon).", "Together these used 7.2 vCPU-hours.", "Its runs, timed or not, include those on the perfect crystal, but not any shared ones behind its element's energy."]}}